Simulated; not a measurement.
{"formula": "Sc2PdAl3", "space_group": "R-3m", "property": "optical response and colour of a metal", "method": {"name": "r²SCAN", "program": "dft", "known_error": "In our tests on 21 metals, its reflectance near 633 nm missed the measured one by 4 percentage points in the median, but by 19 to 28 in copper, TiN and AuAl₂, and in an earlier test by 38 in VN."}, "notes": ["The spectrum is that of independent particles, without local fields or spin–orbit coupling. The free electrons' damping isn't calculated, but taken as 0.1 eV. The transitions between bands are smeared by 0.1 eV, and their lifetimes, which would smooth peaks and dips, are left out.", "A reflectance is a flat surface's at normal incidence, and the colour is that of its mirror reflection in daylight. They and ε are means over polarisations. The film is free-standing and has that mean ε, and the sunlight is AM1.5G. The sphere is far smaller than the wavelength, and a value for a range is a mean over photon energy.", "The lowest plasmon is taken as the first energy at which ε₁ rises through zero with an ε₂ under 2, or under 5 if that zero is sharp. The strongest peak of energy loss can lie far higher. Over 8 eV ε₁ often grazes zero, so the plasmon can be many eV wide, and another zero could have counted. Its energy hasn't been tested against measurement."], "values": {"unscreened_plasma_energy_of_free_electrons_eV": 4.5, "least_unscreened_plasma_energy_over_polarisations_eV": 4.37, "polarisation_of_plasmon_and_onset": "none, as they are those of the mean ε", "lowest_plasmon_eV": 15.62, "interband_onset_eV": null, "reflectance_percent": {"450 nm": 44, "550 nm": 55, "633 nm": 58, "650 nm": 60}, "permittivity_at_633_nm": {"ε1": -6.2, "ε2": 14}, "interband_ε2": {"0.5 eV": 67, "0.75 eV": 43, "1 eV": 32, "1.25 eV": 21, "1.5 eV": 26, "2 eV": 14, "3 eV": 8.6, "5 eV": 13}, "plasmonic_quality_−ε1/ε2_at_633_nm": 0.44, "colour_CIELAB": {"L*": 79, "a*": -1, "b*": 10, "C*": 10}, "sunlight_absorbed_by_an_opaque_piece_percent": 39, "daylight_through_a_10_nm_film_percent": 33, "width_of_hyperbolic_range_eV": 0.0, "absorption_of_a_small_sphere_in_water_um2_per_um3": {"400 to 700 nm": 24, "700 to 1350 nm": 5.4}, "mean_interband_ε2_from_800_to_2500_nm": 35}, "structure": {"cell": {"a": 5.351, "c": 12.672}, "sites": [["Sc", "6c", 0, 0, 0.3752], ["Pd", "3a", 0, 0, 0], ["Al", "9d", 0.5, 0, 0.5]], "relaxed_in": "r²SCAN", "starting_structure": "a calculated one from the Alexandria database"}, "ground_state": {"method": "r²SCAN", "program": "dft", "energy_above_hull_meV_per_atom": 0, "magnetic_order": "none"}, "notes_on_the_results": {"notes": ["The free electrons' plasma energy is 4.50 eV (4.4 across c and 4.8 along c). The mean ε₁ first rises through zero at 3.09 eV, but with an ε₂ of 8.5 that is too damped to count as a plasmon. The lowest zero that is sharp, or has little loss, is the plasmon at 15.62 eV.", "Up to 8 eV, the mean ε₂ of the transitions between bands has a local peak of 13 at 4.9 eV. It is already over 1 at 0.3 eV, the lowest energy that is looked at, so no onset is given. A clear window, in which it stays under 1 just above the plasmon, is looked for only where the plasmon lies under 5 eV.", "At 633 nm, depending on the polarisation, it reflects 60% across c and 55% along c, a contrast of 5 points.", "Between 0.5 and 5 eV, a small sphere of it in water absorbs with its most prominent peak at 2.76 eV, where its cross-section for each volume is 34 μm² per μm³ and ε is −1.7 + 7.2i for the polarisation that absorbs most. By 5 eV that cross-section has risen further, to 40. The sphere's plasmon needs ε₁ near −3.5 and a small ε₂.", "From 2.97 eV to 3.36 eV, ε₁ is negative for one polarisation and positive for another. But to count as hyperbolic it has to be larger in size than ε₂ in both, and no such range is 0.05 eV wide. Within that stretch it comes nearest at 3.20 eV, where ε is 1.3 + 7.1i across c and −1.6 + 9.9i along c."]}, "run_times": {"this_property": ["r²SCAN single point with independent-particle optics (6 atoms, 676 k-points, 47 empty bands, k·p interpolation between the k-points): 12 min on 4 vCPUs (AMD EPYC)."]}}